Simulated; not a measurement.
{"defect": "F in place of O", "place": "8.6 Å from the electrode's outer plane at interface 1, in the monoclinic HfO₂", "stack": "monoclinic HfO₂(001) between Ti₃AlC(001) electrodes", "series": ["F in place of O, in a stack of monoclinic HfO₂(001) between Ti₃AlC(001) electrodes, by its depth", "Impurities in place of O in the middle of the oxide, in a stack of monoclinic HfO₂(001) between Ti₃AlC(001) electrodes, by the element", "F in place of O in the middle of the oxide, for monoclinic HfO₂ between electrodes, by the electrode"], "model": "The clean cell has 276 atoms and an area of 132 Å², with sides of 11.5 and 11.6 Å. It repeats the electrode and the oxide with no vacuum, so it's a shorted capacitor with two interfaces, whose outer planes of metal are 18.8 Å apart. The electrode is 5 atomic planes of cubic antiperovskite Ti₃AlC(001), ending in its planes of Ti and Al, as a stand-in for TiAlC. It's strained by −1.7% and −3.0% in the plane, to fit the oxide, which has r²SCAN's lattice. The oxide has its exact formula, with no further oxygen for the electrode. From interface 1 to 2, its planes of 10 cations have 10, 20, 20, 20, 20, 20 and 10 O atoms before, between and after them. The learned potential PET-MAD annealed its faces from 2200 K, with springs that kept the electrode whole and the layers from mixing. r²SCAN took the lowest of 2 such stacks, tried 14 local disturbances on it (none of the last round lowered it by over 0.06 eV), and relaxed its atoms and period. It is one model, and a real interface has many structures.", "method": "Plane-wave PAW DFT, with waves that fade out about a cutoff of 510 eV and end at 561, a shifted 2×2×1 k-mesh and 0.2 eV of Gaussian smearing, extrapolated to none. The meta-GGA r²SCAN and the screened hybrid HSE06 each relaxed all the atoms, and the meta-GGA LAK is a single point on r²SCAN's structures. Each functional's last run had a search for lower electronic states, and a free spin unless a note says otherwise. A hybrid gives the oxide the widest gap of these, and is the least suited to the metal. The learned potential PET-MAD relaxed 13 starts at this site. r²SCAN relaxed 1 of the resulting forms, and then the lowest with its ions moved as for a higher and a lower charge. HSE06 began from r²SCAN's lowest, from any near rival of another charge, and with those moves if a level lay near the Fermi level. Before r²SCAN's lowest form was chosen, another learned potential relaxed 64 distortions of the best so far, which gave no new form to try. The lattice is the clean stack's. Every formation energy includes r²SCAN's step to a 4×4×1 mesh, which is −0.00 eV. The oxide's band edges are its bulk's in the same functional, lined up by the potential at its inner atoms. The cell is neutral, so any charge on the defect comes from the electrodes, whose Fermi level sets it. Every value is for this cell's 7.5 × 10¹³ defects per cm², with no correction to a lone defect. Inside the oxide that density favours smaller charges, lowers a positive defect's levels and raises a negative one's. No value has vibrations or temperature.", "known_errors": "Against 10 measured barriers for electrons, in stacks with stoichiometric interfaces, HSE06 was 1.34 eV off on average (42% of their size), mostly too low. That failed our check, as it did no better between like cases than predicting no change. Against 8 measured barriers for electrons, in stacks with oxidised interfaces, HSE06 was 0.80 eV off on average (25% of their size), mostly too low. That failed our check, as it did no better between like cases than predicting no change. A defect's shift of the barrier had the measured sign in 9 of 9 cases in HSE06, as a median over sites, though 7 of those medians were under 0.1 eV. No formation energy or size of a shift was checked. Where this model's barriers differ from a real gate's, a defect inside the oxide can take another charge there, and its energy differs by about its charge times that. In r²SCAN, doubling the cell's area (at one k-point) lowered the formation energies of charged defects inside the oxide by 0.07 to 0.21 eV in HfO₂ (four cases, averaging 3.5% of their mean size) and by 0.4 to 0.5 eV in SiO₂ (three, 23%). It moved two in amorphous Al₂O₃ by −0.1 and +0.7 eV, the second of which had rebuilt the small cell's glass, and two at an interface by up to 0.06 eV. A harder search, from other random starts, agreed within 0.02 eV in 22 of 23 sampled cases, and lowered one O vacancy in a glass by 1.4 eV (23%). Both used only PET-MAD. Further starts from another learned potential lowered 5 of 50 cases by over 0.1 eV, by a median of 0.4 eV (19%) and up to 4.8, and the method says whether this case had those. No search annealed, so a lower form can still be missed, above all in a glass.", "notes": ["With a free spin HSE06 makes a false magnet of this electrode (0.12 μB on its average atom), so its values here have no spin.", "In LAK and r²SCAN the spins of far atoms differ from the clean stack's, which adds noise to that energy.", "In LAK the program warned that some Bader basins are unstable, as they can be in a metal, so those atoms' charges are less sure."], "conventions": "A formation energy exchanges atoms with F₂ molecules and O₂ molecules. Edges and peaks count from the Fermi level, and the near atoms' places from the defect, with z rising through the oxide from interface 1 to 2. The barrier runs from the Fermi level to the oxide's conduction edge, and HSE06's is for its own relaxed stack. The bands' shift fades towards a far electrode because the two are shorted. A peak is one in the density of Kohn–Sham states on the oxide's atoms near the defect, between −5 and +2.8 eV, and isn't a charge transition level. An orbital of both spins that lay wholly on those atoms would count as two states. The defect's charge state counts from the clean site, and is inferred from the count of electrons, the spin and the electrode's gain of Bader electrons, where those agree. Other charge states are given if they were found within 0.7 eV in r²SCAN, or 0.35 in HSE06. The electrode's gain is a tenth to four fifths of the charge, since the oxide's polarisation offsets part of it, and its outer layer can take part.", "the_site_in_the_clean_stack_in_r²SCAN": [{"atom": "O180", "bonds_angstrom": ["Hf 2.03", "Hf 2.08", "Hf 2.14"], "bader_charge": -1.34}], "formation_energy_eV": {"HSE06": 1.13, "LAK": 0.89, "r²SCAN": 1.04}, "inferred_charge_state": {"HSE06": "+1", "LAK": "+1", "r²SCAN": "+1"}, "electron_barrier_of_the_clean_interface_eV": {"HSE06": 0.84, "LAK": 0.69, "r²SCAN": 0.57}, "agreement_of_the_functionals": {"formation_energy": "the same sign in all, with a spread of 0.24 eV, or 24% of its mean size"}, "relaxed_structure": {"HSE06": {"bonds_angstrom": {"F277": {"Hf175": 2.18, "Hf171": 2.18, "Hf201": 2.31}}, "largest_move_of_a_host_atom_angstrom": {"within 5 Å": 0.17, "beyond": 0.13}, "near_atoms_angstrom": {"F277": [0.0, 0.0, 0.0], "Hf175": [2.1, 0.39, -0.4], "Hf171": [-1.89, -0.66, -0.87], "Hf201": [-0.41, 1.19, 1.94], "O191": [-2.19, 0.76, 0.86], "O195": [1.59, 1.41, 1.4], "O151": [-0.68, -0.26, -2.59], "O210": [0.12, -0.62, 2.7], "O166": [-0.84, -2.38, -1.19], "O189": [2.25, -1.46, 0.87], "O165": [1.44, 2.12, -1.25], "O160": [1.92, -1.22, -1.75], "O186": [-0.68, 2.96, 0.61], "O157": [-2.66, 1.08, -1.73], "Hf205": [0.97, -2.48, 2.25], "O182": [-3.08, -1.64, 0.57], "O196": [-0.76, -3.17, 1.43]}}, "r²SCAN": {"bonds_angstrom": {"F277": {"Hf175": 2.18, "Hf171": 2.18, "Hf201": 2.3}}, "largest_move_of_a_host_atom_angstrom": {"within 5 Å": 0.17, "beyond": 0.15}}}, "electrons": {"HSE06": {"oxide_edges_nearest_the_defect_in_the_clean_stack_eV": {"valence": -4.84, "conduction": 0.85}, "those_edges_as_the_layer_of_defects_shifts_them_eV": {"valence": -5.04, "conduction": 0.64}, "peaks_that_it_adds_in_that_gap": "none found", "bader_electrons_gained_by_the_electrode": 0.14, "bader_charges": {"F277": -0.82, "Hf175": 2.77, "Hf171": 2.79, "Hf201": 2.78}, "their_changes_from_the_clean_stack": {"Hf175": 0.0, "Hf171": 0.02, "Hf201": 0.0}, "shift_of_the_oxide's_bands_eV_by_distance_from_that_interface": {"4 Å": -0.08, "6 Å": -0.18, "10 Å": -0.2, "13 Å": -0.15, "15 Å": -0.07}}, "LAK": {"oxide_edges_nearest_the_defect_in_the_clean_stack_eV": {"valence": -4.11, "conduction": 0.7}, "those_edges_as_the_layer_of_defects_shifts_them_eV": {"valence": -4.28, "conduction": 0.53}, "peaks_that_it_adds_in_that_gap": "none found", "bader_electrons_gained_by_the_electrode": 0.13, "bader_charges": {"F277": -0.82, "Hf175": 2.78, "Hf171": 2.8, "Hf201": 2.78}, "their_changes_from_the_clean_stack": {"Hf175": 0.0, "Hf171": 0.02, "Hf201": 0.0}, "spin_on_the_near_atoms_muB": 0.0, "shift_of_the_oxide's_bands_eV_by_distance_from_that_interface": {"4 Å": -0.03, "6 Å": -0.13, "10 Å": -0.18, "13 Å": -0.14, "15 Å": -0.07}}, "r²SCAN": {"oxide_edges_nearest_the_defect_in_the_clean_stack_eV": {"valence": -4.01, "conduction": 0.57}, "those_edges_as_the_layer_of_defects_shifts_them_eV": {"valence": -4.18, "conduction": 0.41}, "peaks_that_it_adds_in_that_gap": "none found", "bader_electrons_gained_by_the_electrode": 0.11, "bader_charges": {"F277": -0.81, "Hf175": 2.73, "Hf171": 2.75, "Hf201": 2.73}, "their_changes_from_the_clean_stack": {"Hf175": 0.0, "Hf171": 0.02, "Hf201": 0.0}, "spin_on_the_near_atoms_muB": 0.0, "shift_of_the_oxide's_bands_eV_by_distance_from_that_interface": {"4 Å": -0.03, "6 Å": -0.12, "10 Å": -0.17, "13 Å": -0.13, "15 Å": -0.07}}}, "run_times": ["search of the defect's forms with the learned potential PET-MAD (276 atoms): 168 s on 16 vCPUs (AMD EPYC).", "relaxation with r²SCAN (276 atoms): 187 s on 16 vCPUs (AMD EPYC).", "single point with r²SCAN, 2 runs (276 atoms): 1,720 to 3,830 s each on 32 vCPUs (AMD EPYC).", "relaxation with r²SCAN, 2 runs (276 atoms): 1,017 to 1,048 s each on 32 vCPUs (AMD EPYC).", "relaxation with r²SCAN, 2 runs (276 atoms): 56 to 61 s each on one H100.", "relaxations with a learned potential, and not DFT (276 atoms): 14 s on one shared H100.", "single point with r²SCAN, 2 runs (276 atoms): 82 to 97 s each on one H100.", "single point with r²SCAN (276 atoms): 109 s on one H200.", "single point with HSE06, 3 runs (276 atoms): 100 to 821 s each on one H200.", "relaxation with HSE06 (276 atoms): 51 s on one H200.", "relaxation with HSE06 (276 atoms): 45 s on one H100.", "single point with HSE06 (276 atoms): 102 s on one H100.", "single point with LAK (276 atoms): 1,757 s on 32 vCPUs (AMD EPYC).", "single point with LAK (276 atoms): 103 s on one H100."]}